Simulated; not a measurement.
{"formula": "NaMnF3", "space_group": "Pnma", "property": "the elastic constants, and the bulk, shear and Young's moduli", "method": {"name": "small strains, starting from the crystal as relaxed in AM05", "program": "VASP 6.6.1", "run_in": "AM05", "as_run": ["VASP strained the relaxed crystal, in AM05."], "in_general": "The cell is strained slightly along each independent direction, its atoms are relaxed, and the elastic constants are read from the stresses, in the ground state's own method and magnetic order. The moduli are Hill's means for a dense polycrystal at 0 K. They say how a perfect crystal gives at first, and nothing of when it yields or breaks. Our DFT code, VASP or ABINIT gives the forces and stresses, and our own scripts fit the constants to them. Outside our DFT code they also relax the atoms, and they correct VASP's stress for its cutoff."}, "notes": ["VASP strained the relaxed crystal, in AM05."], "values": {"bulk_modulus_in_GPa": 60, "shear_modulus_in_GPa": 26, "Young's_modulus_in_GPa": 68}, "structure": {"cell": {"a": 5.765, "b": 8.022, "c": 5.558}, "sites": [["Na", "4c", 0.0554, 0.25, 0.5161], ["Mn", "4a", 0, 0, 0], ["F", "4c", 0.4514, 0.25, 0.3866], ["F", "8d", 0.1997, 0.5603, 0.3039]], "relaxed_in": "AM05", "starting_structure": "a measured one from the Crystallography Open Database"}, "notes_on_the_results": {"notes": ["Elastic constants in GPa (atoms relaxed under strains of about 1%, x along a and y in the plane of a and b): C₁₁ = 109, C₁₂ = 40.7, C₁₃ = 48.6, C₂₂ = 96.5, C₂₃ = 36.5, C₃₃ = 89.4, C₄₄ = 21.3, C₅₅ = 28.0, C₆₆ = 25.5.", "A polycrystal, by Hill's mean: bulk modulus 60.3 GPa, shear modulus 25.9 GPa, Young's modulus 68.1 GPa, Poisson's ratio 0.31."]}, "run_times": {"this_calculation": ["The learned potential PET-OMat, finite-difference Hessian to precondition DFT's relaxation, 7 runs (20 atoms): 12 to 13 s each on 4 vCPUs (AMD EPYC), summing to 90 s.", "VASP, AM05 relaxation in a fixed cell for the elastic constants, 7 runs (20 atoms, 72 k-points, spin-polarised): from 4.4 min (2 steps) to 11 min (5 steps) on 32 vCPUs, summing to 56 min.", "Together these used 30 vCPU-hours."]}}